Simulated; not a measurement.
{"material": "amorphous W₅₃Pt₂₄Si₁₈Ni₅", "family": "amorphous metals", "design": {"base": "W", "second": "Si", "second_percent": 18, "third": "Ni", "third_percent": 5, "fourth": "Pt", "fourth_percent": 24}, "nominal_atomic_percent": {"Ni": 5.0, "Pt": 24.0, "Si": 18.0, "W": 53.0}, "method": "One cell of this glass, which learned potentials quenched from the melt and DFT then relaxed. One cell's values scatter about the glass's. So fast a quench leaves more disorder than a real glass has, and the composition may really crystallise or unmix. VASP then calculated the cells in r²SCAN at one k-point, without spin. A cell counts as relaxed if no force is over 0.15 eV/Å. For the moduli, our DFT code relaxed the atoms of this cell further, to a tolerance of 0.01 eV/Å, in r²SCAN at one k-point, at VASP's volume and with spin treated as in VASP. No atom moved by more than 0.03 Å. Our DFT code then relaxed the atoms again under each of six strains, at ±1%. A cell gives no moduli if an atom then moves by over 0.15 Å. One k-point is coarse for a metal, so a finer mesh could move the moduli either way. The moduli are Voigt's averages, an upper bound. Neighbours are counted within the mean of their solid-angle shells, and their means are over the atoms. The mean bond length averages each kind of bond's median. The formation energy is from the elements' crystals and molecules, whose runs had their own cutoff and k-meshes, with no correction.", "check_against_measurements": {"summary": "Against measurements on amorphous metals, this method's mean error, and its root-mean-square error in a change, were: density 3% high and 9% (31 cases); Young's modulus 9% low and 17% (58 cases, and 2 with no value). Over amorphous materials of all sorts, they were 1% high and 2% for 50 bond lengths, and 1% high and 13% for 53 coordination numbers. No formation energy or thermal conductivity was compared. Magnetisations were compared almost only for alloys rich in Fe, Co and Ni. The spins start parallel, so a dilute alloy can keep a moment here and really be no ferromagnet, as Co₄₅Y₅₅ did, with 0.12 T. Moduli for which DFT relaxed the atoms under strain, as here, weren't compared with measurements. In those that were, a learned potential proposed how the atoms shift, which relaxes them less fully, and so gives stiffer values. So this record's method is probably further below measured moduli, on average, than that comparison shows.", "properties": {"density": {"bar": "missed, with an error in a change of 9%, against a bar of 5.5% and 80% for predicting no change", "least_change_taken_as_resolved": "10%"}, "Young's modulus": {"bar": "unchecked", "least_change_taken_as_resolved": "22%"}}}, "atoms_in_the_cell": {"Ni": 5, "Pt": 24, "Si": 18, "W": 53}, "density_g_per_cm3": 16.523, "youngs_modulus_gpa": 153.52, "mean_coordination": 11.82, "mean_bond_length_angstrom": 2.761, "formation_energy_ev_per_atom": 0.007, "bulk_modulus_gpa": 243.187, "shear_modulus_gpa": 55.033, "failures": [], "structure_from_the_learned_potential": {"cubic_cell_side_angstrom": 11.525, "positions_angstrom": {"Ni": [[2.535, 8.999, 4.54], [11.236, 7.656, 9.441], [11.375, 3.364, 5.954], [8.624, 10.366, 1.107], [2.872, 1.686, 8.485]], "Pt": [[4.738, 7.511, 5.376], [8.281, 4.96, 3.955], [1.331, 1.79, 10.628], [7.079, 8.903, 5.091], [8.622, 1.147, 11.043], [6.368, 0.143, 8.694], [3.339, 10.8, 2.636], [3.318, 11.176, 11.306], [5.329, 6.125, 1.307], [2.893, 6.477, 11.404], [7.127, 0.15, 6.011], [10.975, 7.544, 1.872], [0.76, 3.16, 8.397], [10.217, 3.84, 0.871], [0.586, 10.499, 5.709], [6.231, 5.168, 5.922], [4.197, 8.109, 2.744], [0.943, 11.492, 1.471], [2.072, 6.535, 5.34], [0.847, 4.515, 10.906], [9.191, 0.797, 8.098], [2.714, 8.244, 7.261], [2.59, 10.782, 7.787], [3.491, 2.541, 0.507]], "Si": [[1.684, 4.564, 6.728], [4.986, 2.086, 8.464], [0.189, 5.095, 2.271], [1.17, 11.185, 9.694], [4.725, 9.903, 4.706], [9.146, 3.803, 6.019], [0.365, 8.299, 4.208], [10.898, 0.641, 11.287], [0.545, 6.955, 11.355], [4.33, 10.187, 9.438], [4.733, 0.77, 1.454], [5.62, 3.148, 4.582], [8.264, 3.394, 2.059], [2.635, 11.319, 4.832], [5.051, 4.447, 11.245], [11.522, 0.92, 7.7], [7.654, 2.429, 9.073], [6.897, 8.213, 0.849]], "W": [[7.976, 2.145, 4.256], [8.301, 5.986, 1.363], [5.309, 9.547, 7.218], [0.107, 7.672, 6.878], [10.445, 3.267, 3.654], [9.028, 7.598, 8.46], [0.581, 1.247, 3.933], [6.568, 6.859, 3.476], [10.751, 10.314, 3.062], [8.353, 10.924, 3.753], [5.782, 1.936, 10.814], [8.685, 6.688, 5.961], [8.583, 8.35, 2.819], [11.201, 9.641, 11.272], [5.677, 3.319, 2.14], [1.9, 8.962, 1.144], [9.874, 1.15, 2.15], [8.192, 4.836, 8.2], [6.654, 8.909, 9.653], [9.836, 5.605, 10.373], [1.997, 8.779, 9.962], [4.478, 0.614, 6.352], [8.163, 9.781, 7.418], [2.793, 4.651, 1.741], [9.971, 0.747, 5.425], [10.071, 3.121, 9.766], [6.876, 2.614, 6.738], [6.494, 7.174, 7.577], [9.13, 7.985, 11.234], [6.161, 9.989, 2.417], [4.36, 7.412, 9.316], [5.639, 0.65, 3.868], [3.872, 5.817, 7.239], [10.935, 9.942, 8.201], [6.973, 6.357, 10.416], [7.226, 1.064, 1.713], [9.818, 9.01, 5.484], [1.709, 4.034, 4.201], [10.937, 5.854, 4.724], [8.921, 10.316, 9.987], [1.876, 1.778, 6.169], [0.978, 2.668, 1.695], [1.733, 6.109, 8.819], [4.502, 8.684, 0.126], [3.434, 2.15, 3.625], [4.15, 5.137, 3.897], [4.017, 3.345, 6.441], [7.67, 3.869, 11.097], [3.232, 3.981, 9.503], [10.718, 5.326, 7.642], [1.911, 6.805, 2.788], [6.318, 10.868, 11.371], [5.688, 4.494, 8.746]]}}, "structure_relaxed_by_dft": {"cubic_cell_side_angstrom": 11.523, "positions_angstrom": {"Ni": [[2.264, 8.969, 4.506], [11.24, 7.715, 9.409], [11.296, 3.195, 6.007], [8.691, 10.281, 1.197], [2.886, 1.632, 8.415]], "Pt": [[4.767, 7.472, 5.402], [8.41, 5.017, 3.972], [1.5, 1.734, 10.623], [7.057, 8.886, 5.136], [8.737, 1.385, 11.081], [6.334, 0.185, 8.713], [3.327, 10.731, 2.595], [3.335, 11.148, 11.314], [5.321, 6.102, 1.309], [2.923, 6.436, 11.419], [7.102, 0.168, 6.009], [10.932, 7.517, 1.697], [0.799, 3.058, 8.407], [10.185, 3.682, 0.817], [0.599, 10.627, 5.823], [6.293, 5.214, 5.845], [4.089, 8.002, 2.781], [0.955, 11.403, 1.461], [2.155, 6.484, 5.344], [0.819, 4.461, 10.885], [9.161, 0.961, 8.045], [2.755, 8.22, 7.222], [2.644, 10.724, 7.865], [3.531, 2.523, 0.606]], "Si": [[1.582, 4.582, 6.706], [4.973, 2.126, 8.518], [0.075, 5.07, 2.168], [1.124, 11.163, 9.667], [4.624, 9.76, 4.586], [9.135, 3.805, 6.019], [0.075, 8.091, 4.144], [10.965, 0.717, 11.282], [0.629, 6.947, 11.266], [4.394, 10.207, 9.468], [4.763, 0.719, 1.438], [5.557, 3.088, 4.637], [8.234, 3.459, 2.051], [2.646, 11.315, 4.783], [4.994, 4.427, 11.265], [11.504, 0.897, 7.612], [7.584, 2.489, 9.115], [6.865, 8.046, 1.022]], "W": [[7.895, 2.181, 4.212], [8.38, 6.004, 1.329], [5.281, 9.62, 7.146], [0.149, 7.806, 6.866], [10.469, 3.192, 3.63], [9.02, 7.629, 8.504], [0.563, 1.199, 3.921], [6.61, 6.815, 3.508], [10.813, 10.257, 3.1], [8.287, 10.92, 3.739], [5.834, 1.916, 10.871], [8.774, 6.713, 6.044], [8.664, 8.308, 2.915], [11.196, 9.695, 11.196], [5.685, 3.368, 2.218], [1.94, 8.878, 1.085], [9.9, 1.053, 2.17], [8.168, 4.892, 8.191], [6.649, 8.984, 9.585], [9.879, 5.713, 10.476], [2.043, 8.764, 9.898], [4.456, 0.613, 6.332], [8.111, 9.805, 7.461], [2.729, 4.637, 1.805], [9.87, 0.708, 5.382], [10.02, 3.341, 9.525], [6.882, 2.669, 6.743], [6.489, 7.202, 7.521], [9.038, 8.135, 11.186], [6.175, 9.935, 2.438], [4.381, 7.357, 9.325], [5.614, 0.587, 3.862], [3.908, 5.788, 7.267], [10.843, 9.975, 8.192], [6.972, 6.481, 10.398], [7.256, 1.015, 1.75], [9.795, 9.153, 5.572], [1.62, 3.997, 4.168], [11.018, 5.64, 4.874], [8.928, 10.503, 9.997], [1.913, 1.824, 6.103], [0.975, 2.597, 1.615], [1.759, 6.13, 8.834], [4.554, 8.672, 0.116], [3.408, 2.166, 3.613], [4.275, 5.191, 3.823], [4.026, 3.335, 6.517], [7.625, 4.066, 11.076], [3.231, 3.926, 9.527], [10.797, 5.387, 7.722], [1.779, 6.745, 2.829], [6.561, 10.885, 11.363], [5.688, 4.526, 8.781]]}}, "run_times": ["tight r²SCAN relaxation in our DFT code, 6 runs (100 atoms): 39 to 104 s each on 16 vCPUs (AMD EPYC, Intel Xeon).", "r²SCAN relaxations in our DFT code at a strain of each sign, 24 runs (100 atoms): 79 to 280 s each on 16 vCPUs (AMD EPYC, Intel Xeon)."]}